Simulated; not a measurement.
{"formula": "Y3Sn2", "space_group": "P4/mbm", "property": "a calculation that gave no result", "of": {"calculation": "magnetocrystalline anisotropy", "settings": {"functional": "r2SCAN", "self-consistent": false}}, "method": {"name": "magnetocrystalline anisotropy, for the crystal as relaxed in r²SCAN", "program": "dft"}, "caution": "The crystal's structure or ground state is in some doubt; see the notes after the results.", "structure": {"cell": {"a": 8.036, "c": 4.421}, "sites": [["Y", "2a", 0, 0, 0], ["Y", "4h", 0.1692, 0.6692, 0.5], ["Sn", "4g", 0.3677, 0.8677, 0]], "relaxed_in": "r²SCAN", "starting_structure": "a calculated one from the Alexandria database"}, "ground_state": {"method": "r²SCAN", "program": "dft", "energy_above_hull_meV_per_atom": 79, "magnetic_order": "antiferromagnetic"}, "notes_on_the_results": {"notes": ["The anisotropy is not settled, since the spins' response to spin–orbit coupling could not be solved.", "The remaining notes are on the crystal's structure and ground state.", "Only some starts reach its moments, and DFT often gives such a metal moments that the real one lacks, so this one's may not be real."]}, "run_times": {"this_calculation": ["r²SCAN single point with force-theorem magnetic anisotropy, stopped by an error, 2 runs (10 atoms, 225 k-points, spin-polarised): 2.1 to 5.1 min each on 16 vCPUs (AMD EPYC)."]}}